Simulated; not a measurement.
{"formula": "YMnIr", "space_group": "Imma", "property": "optical response and colour of a metal", "method": {"name": "r²SCAN", "program": "dft", "known_error": "In our tests on 21 metals, its reflectance near 633 nm missed the measured one by 4 percentage points in the median, but by 19 to 28 in copper, TiN and AuAl₂, and in an earlier test by 38 in VN."}, "notes": ["The spectrum is that of independent particles, without local fields or spin–orbit coupling. The free electrons' damping isn't calculated, but taken as 0.1 eV. The transitions between bands are smeared by 0.1 eV, and their lifetimes, which would smooth peaks and dips, are left out.", "A reflectance is a flat surface's at normal incidence, and the colour is that of its mirror reflection in daylight. They and ε are means over polarisations. The film is free-standing and has that mean ε, and the sunlight is AM1.5G. The sphere is far smaller than the wavelength, and a value for a range is a mean over photon energy. The dip is the lowest clear local minimum from 390 to 750 nm, and its place is only rough.", "These are the figures of the magnetic order that is given, and can change much with that order. The plasma energy and colour can be far off if the moments are false.", "The lowest plasmon is taken as the first energy at which ε₁ rises through zero with an ε₂ under 2, or under 5 if that zero is sharp. The strongest peak of energy loss can lie far higher. Over 8 eV ε₁ often grazes zero, so the plasmon can be many eV wide, and another zero could have counted. Its energy hasn't been tested against measurement.", "The remaining notes are on the crystal's structure and ground state.", "r²SCAN can give a metal moments that are too large, or that the real one lacks, and can choose the wrong order.", "r²SCAN's large moments on Mn made several metals' volumes over 5% too large in our tests."], "structure": {"cell": {"a": 5.133, "b": 5.625, "c": 7.461}, "sites": [["Y", "4e", 0, 0.25, 0.6268], ["Mn", "4c", 0.25, 0.25, 0.25], ["Ir", "4a", 0, 0, 0]], "relaxed_in": "r²SCAN", "starting_structure": "a calculated one, made by putting other elements into a structure from the Materials Project or the Crystallography Open Database and relaxing it with the learned potential PET-OMat"}, "values": {"unscreened_plasma_energy_of_free_electrons_eV": 3.77, "least_unscreened_plasma_energy_over_polarisations_eV": 3.65, "polarisation_of_plasmon_and_onset": "none, as they are those of the mean ε", "lowest_plasmon_eV": 12.9, "interband_onset_eV": null, "reflectance_percent": {"450 nm": 49, "550 nm": 51, "633 nm": 56, "650 nm": 56}, "permittivity_at_633_nm": {"ε1": -1.3, "ε2": 21}, "dip_in_reflectance": {"wavelength_nm": 490, "reflectance_percent": 47}, "interband_ε2": {"0.5 eV": 48, "0.75 eV": 36, "1 eV": 36, "1.25 eV": 32, "1.5 eV": 25, "2 eV": 20, "3 eV": 16, "5 eV": 8.5}, "plasmonic_quality_−ε1/ε2_at_633_nm": 0.06, "colour_CIELAB": {"L*": 77, "a*": 3, "b*": 3, "C*": 5}, "sunlight_absorbed_by_an_opaque_piece_percent": 43, "daylight_through_a_10_nm_film_percent": 25, "width_of_hyperbolic_range_eV": 0.0, "absorption_of_a_small_sphere_in_water_um2_per_um3": {"400 to 700 nm": 14, "700 to 1350 nm": 5.1}, "mean_interband_ε2_from_800_to_2500_nm": 34}, "ground_state": {"method": "r²SCAN", "program": "dft", "energy_above_hull_meV_per_atom": 0, "magnetic_order": "antiferromagnetic"}, "notes_on_the_results": {"notes": ["The free electrons' plasma energy is 3.77 eV (4.0 along a, 3.7 along b and 3.7 along c). The mean ε₁ first rises through zero at 0.83 eV, but with an ε₂ of 38 that is too damped to count as a plasmon. The lowest zero that is sharp, or has little loss, is the plasmon at 12.90 eV.", "The mean ε₂ of the transitions between bands is already over 1 at 0.3 eV, the lowest energy that is looked at, so no onset is given. A clear window, in which it stays under 1 just above the plasmon, is looked for only where the plasmon lies under 5 eV.", "At 633 nm, by axis, ε is −1.8 + 19i along a, 2.2 + 21i along b and −4.3 + 23i along c. Depending on the polarisation, it reflects 55% along a, 53% along b and 60% along c, a contrast of 7 points.", "The absorption of a small sphere of it in water has no strong, clear peak between 0.5 and 5 eV, but rises to 63 μm² per μm³ by 5 eV. The sphere's plasmon needs ε₁ near −3.5 and a small ε₂.", "From 1.71 eV to 2.45 eV, ε₁ is negative for one polarisation and positive for another, and that is the widest of several such stretches. But to count as hyperbolic it has to be larger in size than ε₂ in both, and no such range is 0.05 eV wide. Within that stretch it comes nearest at 1.87 eV, where ε is −1.0 + 21i along a, 2.6 + 21i along b and −3.2 + 26i along c."]}, "run_times": {"this_property": ["r²SCAN single point with independent-particle optics (6 atoms, 800 k-points, 63 empty bands, spin-polarised): 16 min on 16 vCPUs (AMD EPYC)."]}}